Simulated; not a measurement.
{"formula": "BaLa2O4", "space_group": "Cmcm", "property": "infrared spectrum", "method": {"name": "r²SCAN, from the harmonic vibrations at Γ and the Born charges", "program": "dft", "known_error": "In our tests of r²SCAN on 200 measured infrared and Raman lines of 41 crystals, half of the frequencies were within 1.6% and nine in ten within 7%, soft ones worst, but no intensity was compared with a measurement."}, "notes": ["By symmetry, the optical modes are 6Ag + 4B1g + 2B2g + 6B3g, seen in Raman spectra alone; 7B1u + 7B2u + 4B3u, seen in infrared spectra alone; and 3Au, seen in neither.", "Only a few kinds of bond are examined in naming a mode's motion, so it may also stretch others.", "The lines are at their harmonic, transverse frequencies. Stability away from Γ wasn't calculated. Intensities are areas, averaged over directions and for a mole of the formula as it's written. A relative one has the largest as 100, and is null where symmetry forbids the line. Brackets give the direction of the field that is absorbed. Only the main shares of the kinetic energy are given.", "The remaining notes are on the crystal's structure and ground state.", "The gap in r²SCAN is typically 20 to 30% too narrow, by our tests."], "caution": "The crystal's structure or ground state is in some doubt; see the notes after the results.", "values": {"infrared_active_lines": 18, "strongest_line_cm-1": 180, "its_intensity_km_per_mol": 2140, "total_intensity_km_per_mol": 6302, "highest_polar_longitudinal_frequency_cm-1": 524, "lines": [{"frequency_cm-1": 31, "symmetry": "Au", "relative_intensity": null, "raman_active": false, "kinetic_energy": "La 90%"}, {"frequency_cm-1": 43, "symmetry": "B1u (∥ c)", "relative_intensity": 2, "raman_active": false, "kinetic_energy": "La 55%, O 28%, Ba 17%"}, {"frequency_cm-1": 58, "symmetry": "B1g", "relative_intensity": null, "raman_active": true, "kinetic_energy": "Ba 96%"}, {"frequency_cm-1": 65, "symmetry": "B3u (∥ a)", "relative_intensity": 0, "raman_active": false, "kinetic_energy": "Ba 65%, La 32%"}, {"frequency_cm-1": 76, "symmetry": "B2g", "relative_intensity": null, "raman_active": true, "kinetic_energy": "La 99%"}, {"frequency_cm-1": 78, "symmetry": "B1g", "relative_intensity": null, "raman_active": true, "kinetic_energy": "La 99%"}, {"frequency_cm-1": 91, "symmetry": "Ag", "relative_intensity": null, "raman_active": true, "kinetic_energy": "Ba 83%"}, {"frequency_cm-1": 95, "symmetry": "B1u (∥ c)", "relative_intensity": 4, "raman_active": false, "kinetic_energy": "Ba 44%, La 42%"}, {"frequency_cm-1": 96, "symmetry": "B3g", "relative_intensity": null, "raman_active": true, "kinetic_energy": "Ba 85%"}, {"frequency_cm-1": 112, "symmetry": "B2u (∥ b)", "relative_intensity": 1, "raman_active": false, "kinetic_energy": "La 73%, O 25%"}, {"frequency_cm-1": 120, "symmetry": "B2u (∥ b)", "relative_intensity": 3, "raman_active": false, "kinetic_energy": "Ba 58%, La 25%, O 18%"}, {"frequency_cm-1": 122, "symmetry": "B3g", "relative_intensity": null, "raman_active": true, "kinetic_energy": "La 82%"}, {"frequency_cm-1": 155, "symmetry": "Ag", "relative_intensity": null, "raman_active": true, "kinetic_energy": "La 99%"}, {"frequency_cm-1": 180, "symmetry": "B3u (∥ a)", "relative_intensity": 100, "raman_active": false, "kinetic_energy": "O 87%", "motion": "stretches La–O"}, {"frequency_cm-1": 186, "symmetry": "Au", "relative_intensity": null, "raman_active": false, "kinetic_energy": "O 91%", "motion": "stretches La–O"}, {"frequency_cm-1": 188, "symmetry": "B1u (∥ c)", "relative_intensity": 3, "raman_active": false, "kinetic_energy": "O 71%, La 23%"}, {"frequency_cm-1": 190, "symmetry": "B3g", "relative_intensity": null, "raman_active": true, "kinetic_energy": "La 94%"}, {"frequency_cm-1": 200, "symmetry": "B2u (∥ b)", "relative_intensity": 44, "raman_active": false, "kinetic_energy": "O 68%, La 26%", "motion": "stretches La–O"}, {"frequency_cm-1": 207, "symmetry": "Ag", "relative_intensity": null, "raman_active": true, "kinetic_energy": "La 65%, O 18%, Ba 17%"}, {"frequency_cm-1": 216, "symmetry": "B1g", "relative_intensity": null, "raman_active": true, "kinetic_energy": "O 96%"}, {"frequency_cm-1": 226, "symmetry": "B3u (∥ a)", "relative_intensity": 0, "raman_active": false, "kinetic_energy": "O 98%"}, {"frequency_cm-1": 227, "symmetry": "B2u (∥ b)", "relative_intensity": 49, "raman_active": false, "kinetic_energy": "O 91%"}, {"frequency_cm-1": 238, "symmetry": "B1u (∥ c)", "relative_intensity": 26, "raman_active": false, "kinetic_energy": "O 83%", "motion": "stretches La–O"}, {"frequency_cm-1": 254, "symmetry": "B1u (∥ c)", "relative_intensity": 39, "raman_active": false, "kinetic_energy": "O 92%", "motion": "stretches La–O"}, {"frequency_cm-1": 272, "symmetry": "Au", "relative_intensity": null, "raman_active": false, "kinetic_energy": "O 99%", "motion": "stretches La–O"}, {"frequency_cm-1": 273, "symmetry": "Ag", "relative_intensity": null, "raman_active": true, "kinetic_energy": "O 79%, La 20%", "motion": "stretches La–O"}, {"frequency_cm-1": 274, "symmetry": "B2g", "relative_intensity": null, "raman_active": true, "kinetic_energy": "O 99%", "motion": "stretches La–O"}, {"frequency_cm-1": 275, "symmetry": "B3u (∥ a)", "relative_intensity": 5, "raman_active": false, "kinetic_energy": "O 99%", "motion": "stretches La–O"}, {"frequency_cm-1": 279, "symmetry": "B1g", "relative_intensity": null, "raman_active": true, "kinetic_energy": "O 99%", "motion": "stretches La–O"}, {"frequency_cm-1": 281, "symmetry": "B3g", "relative_intensity": null, "raman_active": true, "kinetic_energy": "O 94%", "motion": "stretches La–O"}, {"frequency_cm-1": 298, "symmetry": "B2u (∥ b)", "relative_intensity": 2, "raman_active": false, "kinetic_energy": "O 99%", "motion": "stretches La–O"}, {"frequency_cm-1": 300, "symmetry": "B3g", "relative_intensity": null, "raman_active": true, "kinetic_energy": "O 100%", "motion": "stretches La–O"}, {"frequency_cm-1": 325, "symmetry": "B1u (∥ c)", "relative_intensity": 13, "raman_active": false, "kinetic_energy": "O 98%", "motion": "stretches La–O"}, {"frequency_cm-1": 327, "symmetry": "Ag", "relative_intensity": null, "raman_active": true, "kinetic_energy": "O 100%", "motion": "stretches La–O"}, {"frequency_cm-1": 416, "symmetry": "Ag", "relative_intensity": null, "raman_active": true, "kinetic_energy": "O 99%"}, {"frequency_cm-1": 435, "symmetry": "B2u (∥ b)", "relative_intensity": 0, "raman_active": false, "kinetic_energy": "O 89%"}, {"frequency_cm-1": 485, "symmetry": "B2u (∥ b)", "relative_intensity": 0, "raman_active": false, "kinetic_energy": "O 97%", "motion": "stretches La–O"}, {"frequency_cm-1": 494, "symmetry": "B1u (∥ c)", "relative_intensity": 2, "raman_active": false, "kinetic_energy": "O 100%", "motion": "stretches La–O"}, {"frequency_cm-1": 516, "symmetry": "B3g", "relative_intensity": null, "raman_active": true, "kinetic_energy": "O 95%", "motion": "stretches La–O"}]}, "structure": {"cell": {"a": 3.632, "b": 12.032, "c": 11.789}, "sites": [["Ba", "4c", 0, 0.1131, 0.25], ["La", "8f", 0, 0.3674, 0.0729], ["O", "4a", 0, 0, 0], ["O", "4c", 0, 0.4585, 0.25], ["O", "8f", 0, 0.2628, 0.6053]], "relaxed_in": "r²SCAN", "starting_structure": "a calculated one from the Alexandria database"}, "ground_state": {"method": "r²SCAN", "program": "dft", "energy_above_hull_meV_per_atom": 40, "magnetic_order": "none"}, "notes_on_the_results": {"notes": ["The Born charges, as means over directions and each element's atoms, are 2.66 for Ba, 4.04 for La and −2.68 for O. A line's dipole needn't follow from the mean Born charges, since their principal values run from −3.51 to −1.67 for O.", "The remaining notes are on the crystal's structure and ground state.", "The crystal lies 40 meV per atom above another structure of this formula, one from the Materials Project in space group Pnma."]}, "run_times": {"this_property": ["r²SCAN DFPT Γ-point phonons, permittivity and Born charges with their ground state (14 atoms, 48 k-points, further k-points of its own for the field's response): 36 s on 16 vCPUs (AMD EPYC)."]}}